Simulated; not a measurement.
{"material": "amorphous Si₅₇B₂₄Al₁₉ oxide", "nominal_atomic_percent": {"Al": 6.82, "B": 8.62, "O": 64.09, "Si": 20.47}, "how_its_cells_were_made": "The learned potential PET-MAD-S 1.6 cooled 6 melts of about 103 atoms (starting temperature 4100 to 4500 K) at 110 to 120 K/ps, with its pressure corrected to DFT's, to 45% of their starting temperature, and then to 300 K in a few ps. VASP, in r²SCAN+rVV10 without spin, then relaxed each glass's atoms and volume at 0 K. Springs kept the hot anions from pairing. So fast a quench leaves more disorder than a real glass has, and the composition may really crystallise or unmix.", "cell": "Number 5 of 6. One cell's values scatter about the glass's.", "atoms_in_the_cell": {"Al": 7, "B": 9, "O": 66, "Si": 21}, "structure": {"method": "A learned potential's quench, last relaxed in r²SCAN+rVV10 by our DFT code.", "cubic_cell_side_angstrom": 11.62, "positions_angstrom": {"Al": [[1.23, 11.18, 2.8], [5.76, 5.6, 3.1], [8.53, 10.14, 6.7], [4.35, 6.72, 5.68], [3.33, 9.51, 0.12], [7.05, 2.92, 3.07], [5.47, 11.33, 7.32]], "B": [[6.27, 1.9, 5.76], [9.97, 0.9, 6.35], [8.69, 4.17, 9.5], [4.73, 3.0, 3.98], [1.11, 11.16, 0.48], [6.74, 8.64, 7.16], [4.33, 8.98, 6.58], [7.74, 8.47, 4.63], [11.47, 2.83, 10.17]], "O": [[5.91, 6.4, 1.59], [10.88, 8.87, 0.78], [8.95, 5.35, 10.18], [8.71, 2.69, 3.59], [8.47, 4.19, 8.17], [1.79, 3.27, 5.26], [9.23, 10.19, 2.31], [8.97, 0.04, 6.04], [9.72, 2.17, 6.83], [6.81, 10.12, 7.22], [1.34, 6.43, 9.47], [6.03, 2.58, 4.51], [8.28, 7.47, 3.88], [7.02, 8.87, 1.52], [11.56, 11.36, 1.26], [7.1, 2.53, 6.63], [1.45, 10.13, 6.08], [2.15, 10.66, 1.27], [9.73, 9.58, 7.76], [11.29, 0.54, 6.2], [0.17, 1.81, 9.33], [8.86, 8.87, 10.15], [10.9, 2.49, 11.38], [1.09, 11.34, 8.28], [1.65, 4.41, 7.72], [0.62, 7.8, 6.63], [7.32, 9.63, 4.03], [5.42, 8.12, 6.64], [7.0, 11.46, 2.1], [1.55, 0.96, 3.68], [11.0, 6.1, 0.31], [10.7, 7.46, 2.79], [6.56, 7.6, 10.94], [6.52, 10.03, 10.01], [9.85, 5.24, 3.5], [11.42, 8.55, 9.55], [2.29, 0.95, 6.19], [5.31, 0.4, 8.85], [4.18, 10.22, 6.9], [10.19, 6.96, 5.45], [3.23, 8.19, 6.07], [0.03, 4.13, 9.81], [6.39, 2.31, 1.65], [2.06, 8.57, 10.99], [4.1, 10.75, 10.85], [1.25, 11.53, 10.84], [3.4, 5.34, 6.03], [5.36, 6.67, 4.36], [7.84, 8.47, 6.03], [8.78, 4.35, 5.68], [8.87, 6.84, 0.92], [4.75, 4.11, 3.25], [8.67, 2.96, 10.14], [9.13, 4.09, 0.83], [8.61, 1.4, 0.65], [7.08, 8.02, 8.35], [5.62, 0.79, 5.99], [0.77, 5.52, 5.5], [7.3, 4.68, 3.4], [11.05, 5.76, 7.77], [6.25, 0.64, 11.27], [2.2, 8.72, 8.4], [10.52, 11.01, 9.8], [4.5, 8.52, 0.87], [0.12, 9.94, 3.24], [3.78, 2.09, 4.22]], "Si": [[7.04, 1.01, 0.97], [10.76, 10.0, 1.96], [1.35, 8.06, 9.67], [1.96, 4.61, 6.13], [5.95, 7.81, 0.84], [1.09, 11.6, 6.69], [8.52, 3.27, 6.85], [8.76, 4.22, 4.07], [9.43, 5.52, 0.1], [9.31, 2.68, 0.0], [1.82, 8.78, 6.84], [5.49, 11.26, 10.25], [7.61, 10.01, 2.44], [0.28, 0.21, 9.57], [0.63, 5.18, 8.73], [2.32, 1.82, 4.82], [7.25, 8.61, 9.88], [10.12, 9.47, 9.31], [11.41, 6.47, 6.35], [10.42, 7.36, 1.18], [9.76, 6.79, 3.92]]}}, "density": {"method": "The volume that VASP's r²SCAN+rVV10 gave after the learned potential's quench.", "known_error": "It was 4% from the measured density (root mean square) in 45 oxide glasses and dense films.", "caution": "Some of these results are doubtful; see the notes after them.", "g_per_cm3": 2.04, "notes_on_the_results": {"caution": ["In this cell, 11% of the volume lies over 2.2 Å from any atom, where another cell of this glass has 2%. Such holes can put the density, the conductivity and the dielectric constants far under a dense film's."]}}, "thermal_conductivity": {"method": "Calculated by the harmonic theory of Allen and Feldman, in r²SCAN+rVV10 without spin, by our plane-wave PAW DFT code. That relaxed the cell's atoms again at its volume, to 0.003 eV/Å, and found its force constants by perturbation theory, at 500 eV and Γ. They were interpolated to 4×4×4 wavevectors, with the long-ranged forces of the Born charges. A mode's diffusivity sums its couplings to the others by the heat flux, and we gave that sum's delta function a Gaussian's standard deviation of 1.5 meV, which is four spacings of the lower half of the modes. The modes have Bose–Einstein statistics, and the structure is frozen at every temperature. Anharmonicity, the long free paths of sound waves, any electrons' heat and a film's interfaces are left out.", "known_error": "It usually reads low, and it failed its check on films. For about 55 bulk oxide glasses at room temperature, it gave a median 0.8 of the measured value, and 0.65 to 1.1 for eight in ten. About a quarter of those were measured as diffusivities, which we multiplied by our own heat capacities. For 19 oxide and nitride films the median was 0.8 too, but that range was 0.5 to 1.6, and it predicted the changes between one laboratory's films no better than assuming none. In–Zn and In–Ga–Zn oxides read 0.45 to 0.75, and no oxide of Hf or Zr could be checked. Other temperatures are nearly unchecked, and the cold values can be much lower still, as Si₃N₄'s was at 100 K.", "at_300_k_w_per_m_k": 0.736, "along_x_y_and_z_at_300_k_w_per_m_k": [0.685, 0.788, 0.735], "by_temperature_w_per_m_k": {"100 K": 0.372, "150 K": 0.508, "200 K": 0.607, "250 K": 0.68, "300 K": 0.736, "400 K": 0.814, "500 K": 0.864, "600 K": 0.897}}, "dielectric_response": {"method": "Perturbation theory in r²SCAN+rVV10 by our DFT code, on a shifted 2×2×2 mesh, with the ions' part from the harmonic modes at Γ. One soft mode can dominate that part in a cell.", "known_error": "These weren't themselves checked against measurements. In 356 oxide cells both constants were a median 2% above those of a method in VASP, whose static constant erred by about 25% against measured oxides. That one was 1.6 to 1.8 times too high for five of nine films with much La or Zr, and only 0.4 to 0.6 of the four highest measured constants, those of Nb₂O₅, SrTa₂O₆, LaLuO₃ and a bismuth borate.", "electronic_dielectric_constant": 2.1, "static_dielectric_constant": 3.81, "mean_born_charges_e": {"Al": 2.58, "B": 2.17, "O": -1.57, "Si": 3.14}}, "run_times": ["r²SCAN+rVV10 relaxation, perturbation theory with a field and Allen–Feldman sums in our DFT code (103 atoms): 731 s on 16 vCPUs (AMD EPYC)."]}